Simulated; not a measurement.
{"formula": "Rb2Cu(SO4)2·6H2O", "space_group": "P2_1/c", "property": "a calculation that gave no result", "of": {"calculation": "Bader's analysis"}, "method": {"name": "Bader's analysis, for the crystal as relaxed in r²SCAN+U (U = 3 eV on Cu)", "program": "dft"}, "notes": ["The remaining notes are on the crystal's structure and ground state.", "In our tests on ten oxides and oxychlorides of divalent Cu, the gap in r²SCAN with a U missed measured ones by 0.4 eV on average, and was from 1.0 too narrow to 0.4 too wide.", "r²SCAN+U can choose the wrong magnetic order, or give one to a crystal that really has none."], "caution": "The crystal's structure or ground state is in some doubt; see the notes after the results.", "structure": {"cell": {"a": 6.218, "b": 12.291, "c": 9.214, "beta": 105.06}, "sites": [["Rb", "4e", 0.3478, 0.1504, 0.619], ["Cu", "2a", 0, 0, 0], ["H", "4e", 0.0088, 0.6907, 0.6687], ["H", "4e", 0.0839, 0.1253, 0.2317], ["H", "4e", 0.0768, 0.6004, 0.7905], ["H", "4e", 0.3106, 0.6397, 0.5331], ["H", "4e", 0.3148, 0.0924, 0.1987], ["H", "4e", 0.326, 0.5596, 0.4026], ["S", "4e", 0.2735, 0.6382, 0.11], ["O", "4e", 0.0253, 0.1161, 0.8077], ["O", "4e", 0.0548, 0.6697, 0.1348], ["O", "4e", 0.1592, 0.1134, 0.1517], ["O", "4e", 0.2416, 0.5729, 0.9718], ["O", "4e", 0.2868, 0.5633, 0.4997], ["O", "4e", 0.4, 0.5717, 0.2397], ["O", "4e", 0.405, 0.7374, 0.1001]], "relaxed_in": "r²SCAN+U (U = 3 eV on Cu)", "starting_structure": "a measured one from the Crystallography Open Database"}, "ground_state": {"method": "r²SCAN+U", "program": "dft", "energy_above_hull_meV_per_atom": 0, "magnetic_order": "ferromagnetic", "kind_of_order_is_decided_in_this_method": false}, "notes_on_the_results": {"notes": ["The DFT code has no result, since this run didn't finish.", "The remaining notes are on the crystal's structure and ground state.", "The magnetic order is undecided, since the lowest states are too close to rank with confidence."]}, "run_times": {"this_calculation": ["r²SCAN+U single point with Bader charges, stopped by an error, 2 runs (62 atoms, 72 k-points, spin-polarised): 11 to 13 min each on 16 vCPUs (Intel Xeon).", "r²SCAN+U single point with Bader charges, stopped by an error (62 atoms, 72 k-points, spin-polarised): 4.4 min on 32 vCPUs (AMD EPYC).", "Together these used 8.5 vCPU-hours."]}}